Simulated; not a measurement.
{"material": "amorphous SiO₂/largely crystalline HfO₂ with an oxide layer of 50% In and 50% La, at 10.9×10¹⁴ cations/cm²", "family": "thinner and thicker dipole layers between amorphous silica and largely crystalline hafnia", "design": {"dopant": "In", "codopant": "La", "share": 50, "cations": 12}, "added_cations_1e14_per_cm2": {"In": 5.44, "La": 5.44}, "method": "Learned potentials made this structure. NEP89 quenched the two films, and PET-MAD relaxed them, and then, with every mass set to 25 u, melted the middle of the stack at 5000 K, held it at 3200 K for 4.5 ps, cooled it to 1400 K in 9 ps and then to 100 K, and relaxed it. r²SCAN at 500 eV (PAW, Γ point, dipole correction) then relaxed it for up to 12 steps, towards 0.12 eV/Å. Atoms tagged 0 stayed where the potentials put them, and those tagged 2 moved as one body. The undoped stacks' and crystalline oxides' values were calculated beforehand in the DFT code, with the same PAW files. A threshold shift is the vacuum step of a blank, which is the same stack with a layer of HfO₂, less this stack's. The blank's layer has as many cations as this one. What HSE06 adds to the blank is taken from a blank with eight. No cell was tested for whether bonds still join the silica to the hafnia.", "check_against_measurements": "At this dose the method failed its check. With La, Al and Y, mean shifts from the blank were 0.37 V off, where predicting no shift gives 0.29, though the three came out in the measured order. From the stack with no layer, which wasn't the check's zero, they were 0.20 V off. The measured values were interpolated or scaled from other doses, and the other elements and quantities are unchecked at this one. No measured shift was compared for In. Measured with La alone, in other stacks: −55 mV for each 10¹⁴/cm² (Suarez-Segovia et al., IEEE Electron Device Letters), and −0.35 V from a cap of unknown dose (Sato et al., VLSI Symposium 2008).", "limits": "There is no silicon channel, gate metal or fixed charge, and the layer was put at the interface by hand. The potentials have no explicit long-range electrostatics. PET-MAD's energies favour large dipoles more than r²SCAN's do, so it probably exaggerates differences between layers. The slab's free faces can set its gap. The melt's height is fixed by an assumed volume for each oxide, which the added thickness mostly repeats.", "note": "This is one small glass. Its step scatters from glass to glass by 0.6 to 1.2 V, depending on the layer, so only the mean of many is a prediction. A state's shares are as the DFT code divides it among the atoms, and another division would give other shares.", "zero_of_the_shifts": "The blank only adds HfO₂ to HfO₂, which should shift nothing, yet its vacuum step lies 0.41 ± 0.05 V from that of the stack with no layer, for an unknown cause. So the zero of these shifts is unsure by about that much, and those from the blank were mostly more negative than the measured ones.", "threshold_shift_of_all_cells_V": {"mean": -0.712, "standard_error": 0.066, "cells": 126, "mean_from_the_stack_with_no_layer": -0.309}, "r2SCAN": {"vacuum_step_hafnia_less_silica_eV": -1.311, "slab_gap_eV": 3.636, "highest_filled_state_shares": {"Si": 0.0, "O": 0.95, "Hf": 0.05, "In": 0.0, "La": 0.0}, "lowest_empty_state_shares": {"Si": 0.01, "O": 0.59, "Hf": 0.1, "In": 0.25, "La": 0.05}, "threshold_shift_V": 0.606, "largest_force_left_eV_per_angstrom": 0.079, "dopants": {"In": {"effective_coordination_number": 5.18, "oxygen_bond_angstrom": 2.158, "share_of_its_oxygens_on_Si": 0.1, "share_of_its_oxygens_on_Hf": 0.83}, "La": {"effective_coordination_number": 4.24, "oxygen_bond_angstrom": 2.361, "share_of_its_oxygens_on_Si": 0.63, "share_of_its_oxygens_on_Hf": 0.48}}, "Si_O_Si_bridges": 39, "oxygens_on_one_Si": 18, "O_O_bonds": 0}, "structure_from_the_learned_potentials": {"cell_angstrom": [10.5, 10.5, 31.0], "elements": "Si Si O O Si O Si O O O O O Si O O O Si O O O O Si O O Si O O O O O Si O O O O O O Si O O Si O O O Si O O O O O O Si O Si O O O Si O Si Si O Si Si Si Si Si O Si O Si O O O O Hf O Hf O O Hf O O Hf Hf Hf O Hf Hf O Hf O O O O O O O O Hf Hf O O O Hf Hf O Hf O O O O O Hf O O Hf Hf O O O Hf O O O O O Hf O O O Hf Hf O O O O Hf Hf Hf O O O O O In O La O O O O O In La In O O O La O O In O O La La La In O O O O In", "tags": "111011001010100101001111001110011000111011100111001000000111101000000110222122221111121121111222212122212212221121122211112111211122212211212121111111111111111111111111111111", "positions_angstrom": [[8.927, 7.333, 11.726], [1.909, 9.852, 12.054], [10.03, 6.391, 12.344], [8.092, 8.083, 7.897], [0.247, 2.929, 9.216], [9.148, 3.987, 13.796], [3.524, 4.917, 7.923], [3.116, 3.634, 6.978], [0.439, 0.042, 12.163], [4.098, 6.416, 5.431], [6.038, 4.615, 10.288], [0.769, 2.7, 6.002], [2.909, 4.776, 18.193], [2.774, 8.664, 6.401], [2.64, 6.227, 7.564], [7.616, 1.532, 9.84], [5.498, 5.743, 6.063], [4.448, 3.116, 11.699], [1.29, 6.825, 5.475], [4.812, 10.078, 5.995], [3.289, 5.969, 11.771], [4.795, 3.556, 10.158], [0.541, 4.292, 9.994], [2.898, 10.407, 10.904], [6.309, 0.128, 6.189], [5.06, 5.32, 7.57], [0.811, 2.636, 12.732], [4.323, 8.156, 12.447], [3.574, 4.387, 9.469], [6.863, 2.955, 7.632], [2.055, 2.389, 6.958], [5.145, 2.224, 9.325], [1.748, 8.229, 11.843], [10.346, 6.828, 7.816], [1.585, 2.335, 8.516], [8.13, 5.674, 8.91], [1.345, 4.343, 18.434], [5.275, 2.453, 12.966], [3.556, 8.023, 9.959], [6.619, 6.899, 6.007], [10.44, 1.584, 11.9], [10.367, 1.764, 10.309], [7.494, 6.425, 11.443], [3.594, 10.123, 8.43], [2.75, 7.057, 6.17], [9.326, 7.741, 10.156], [8.436, 4.036, 11.186], [5.455, 9.807, 10.376], [6.418, 1.572, 5.43], [9.166, 7.465, 5.575], [5.689, 0.863, 12.78], [3.431, 10.082, 6.824], [10.021, 4.987, 6.065], [7.791, 7.989, 6.29], [2.642, 0.963, 6.46], [6.151, 4.342, 5.456], [6.517, 0.387, 7.774], [2.34, 5.86, 15.505], [3.978, 3.621, 17.749], [3.184, 7.522, 11.444], [3.959, 9.624, 9.887], [9.66, 3.036, 7.985], [7.553, 5.147, 10.373], [9.029, 7.041, 8.736], [10.364, 6.546, 6.205], [6.956, 3.012, 5.999], [6.589, 1.735, 8.66], [8.534, 3.008, 5.603], [9.867, 3.431, 6.41], [2.64, 10.051, 13.489], [8.283, 3.293, 12.644], [7.341, 9.453, 5.736], [5.972, 7.39, 25.564], [8.364, 9.139, 23.557], [3.164, 0.389, 25.512], [6.511, 7.568, 18.913], [5.643, 2.14, 23.753], [9.781, 0.386, 24.042], [5.971, 0.39, 25.564], [3.115, 9.141, 23.555], [4.086, 9.376, 17.427], [4.681, 8.946, 19.506], [9.421, 3.349, 16.703], [5.602, 3.806, 19.313], [8.639, 1.838, 17.697], [7.116, 9.139, 25.142], [6.267, 5.614, 18.942], [8.161, 2.245, 21.476], [4.53, 7.39, 24.037], [5.763, 8.257, 17.085], [3.571, 9.089, 21.268], [8.856, 1.723, 12.451], [4.514, 0.689, 17.887], [5.643, 5.639, 23.752], [3.114, 2.141, 23.555], [0.722, 0.386, 25.568], [3.114, 5.643, 23.555], [10.148, 0.498, 18.176], [8.412, 3.89, 25.516], [0.209, 3.928, 20.157], [1.867, 5.637, 25.142], [5.971, 3.891, 25.566], [0.392, 9.138, 23.754], [9.311, 2.377, 19.748], [7.117, 5.639, 25.143], [1.867, 2.137, 25.142], [1.246, 5.38, 21.103], [7.116, 2.138, 25.143], [0.722, 3.888, 25.57], [3.162, 3.889, 25.51], [6.934, 3.846, 21.008], [4.43, 7.303, 21.935], [8.364, 2.141, 23.558], [4.707, 9.797, 13.647], [7.087, 0.542, 21.246], [3.164, 7.39, 25.513], [9.78, 7.387, 24.042], [4.531, 3.89, 24.038], [4.444, 2.64, 14.297], [9.532, 3.834, 21.919], [9.506, 5.563, 19.72], [3.176, 5.764, 21.463], [0.392, 5.637, 23.756], [9.94, 9.104, 20.162], [1.48, 2.461, 20.662], [3.67, 5.249, 19.561], [0.391, 2.138, 23.757], [0.313, 7.174, 20.328], [3.971, 3.92, 21.915], [6.855, 2.41, 18.551], [0.724, 7.387, 25.567], [1.868, 9.136, 25.141], [9.78, 3.887, 24.043], [4.424, 0.319, 21.98], [8.413, 7.39, 25.517], [8.413, 0.388, 25.515], [9.568, 0.521, 21.88], [8.271, 9.254, 21.328], [4.531, 0.391, 24.039], [3.266, 1.947, 21.44], [5.642, 9.14, 23.752], [4.45, 10.202, 15.512], [8.364, 5.642, 23.557], [9.543, 7.378, 21.932], [8.17, 7.282, 17.891], [8.068, 5.653, 21.401], [2.159, 7.696, 20.858], [7.472, 10.273, 11.172], [6.165, 8.474, 14.159], [7.473, 9.544, 19.237], [7.81, 0.474, 16.552], [7.186, 7.53, 20.898], [3.672, 6.122, 14.618], [0.398, 0.59, 20.165], [5.342, 6.242, 13.285], [9.355, 9.068, 18.057], [2.857, 5.949, 17.075], [2.213, 9.442, 17.007], [9.28, 8.635, 15.942], [1.133, 4.915, 12.051], [4.683, 2.161, 20.113], [8.534, 8.672, 12.468], [0.101, 2.984, 14.936], [1.135, 6.924, 15.35], [2.301, 0.061, 20.694], [9.929, 5.956, 17.071], [0.878, 9.399, 15.268], [3.299, 1.934, 16.133], [5.903, 0.532, 19.456], [1.704, 4.364, 15.211], [0.395, 7.487, 18.349], [1.13, 1.326, 15.487], [6.69, 3.314, 13.021], [7.25, 9.114, 15.811]]}, "structure_after_r2SCAN": {"cell_angstrom": [10.5, 10.5, 31.0], "elements": "Si Si O O Si O Si O O O O O Si O O O Si O O O O Si O O Si O O O O O Si O O O O O O Si O O Si O O O Si O O O O O O Si O Si O O O Si O Si Si O Si Si Si Si Si O Si O Si O O O O Hf O Hf O O Hf O O Hf Hf Hf O Hf Hf O Hf O O O O O O O O Hf Hf O O O Hf Hf O Hf O O O O O Hf O O Hf Hf O O O Hf O O O O O Hf O O O Hf Hf O O O O Hf Hf Hf O O O O O In O La O O O O O In La In O O O La O O In O O La La La In O O O O In", "tags": "111011001010100101001111001110011000111011100111001000000111101000000110222122221111121121111222212122212212221121122211112111211122212211212121111111111111111111111111111111", "positions_angstrom": [[8.835, 7.327, 11.74], [1.816, 9.774, 11.981], [9.901, 6.419, 12.465], [8.092, 8.083, 7.897], [0.244, 2.924, 9.215], [9.122, 3.888, 13.778], [3.524, 4.917, 7.923], [3.116, 3.634, 6.978], [0.348, -0.04, 12.076], [4.098, 6.416, 5.431], [6.026, 4.573, 10.267], [0.769, 2.7, 6.002], [2.592, 4.532, 18.163], [2.774, 8.664, 6.401], [2.64, 6.227, 7.564], [7.597, 1.538, 9.854], [5.498, 5.743, 6.063], [4.441, 3.07, 11.679], [1.29, 6.825, 5.475], [4.812, 10.078, 5.995], [3.1, 5.871, 11.674], [4.778, 3.522, 10.139], [0.513, 4.27, 10.031], [2.841, 10.337, 10.874], [6.309, 0.128, 6.189], [5.06, 5.32, 7.57], [0.769, 2.529, 12.722], [4.152, 8.02, 12.386], [3.571, 4.364, 9.453], [6.863, 2.955, 7.632], [2.055, 2.389, 6.958], [5.13, 2.191, 9.301], [1.616, 8.162, 11.74], [10.346, 6.828, 7.816], [1.585, 2.335, 8.516], [8.13, 5.674, 8.91], [1.018, 4.139, 18.408], [5.224, 2.371, 12.955], [3.457, 7.957, 9.884], [6.619, 6.899, 6.007], [10.397, 1.518, 11.85], [10.344, 1.734, 10.269], [7.429, 6.419, 11.417], [3.594, 10.123, 8.43], [2.75, 7.057, 6.17], [9.31, 7.708, 10.179], [8.412, 4.036, 11.196], [5.391, 9.686, 10.396], [6.418, 1.572, 5.43], [9.166, 7.465, 5.575], [5.571, 0.768, 12.783], [3.431, 10.082, 6.824], [10.021, 4.987, 6.065], [7.791, 7.989, 6.29], [2.642, 0.963, 6.46], [6.151, 4.342, 5.456], [6.517, 0.387, 7.774], [2.072, 5.559, 15.518], [3.648, 3.37, 17.707], [3.034, 7.423, 11.343], [3.904, 9.548, 9.87], [9.66, 3.036, 7.985], [7.525, 5.142, 10.361], [9.029, 7.041, 8.736], [10.364, 6.546, 6.205], [6.956, 3.012, 5.999], [6.589, 1.735, 8.66], [8.534, 3.008, 5.603], [9.867, 3.431, 6.41], [2.519, 9.931, 13.434], [8.24, 3.23, 12.611], [7.341, 9.453, 5.736], [5.593, 7.146, 25.52], [7.986, 8.895, 23.513], [2.786, 0.145, 25.467], [6.199, 7.338, 18.826], [5.264, 1.896, 23.709], [9.403, 0.142, 23.998], [5.593, 0.146, 25.52], [2.736, 8.896, 23.51], [3.794, 9.131, 17.288], [4.351, 8.699, 19.416], [9.164, 3.096, 16.654], [5.27, 3.574, 19.257], [8.325, 1.603, 17.633], [6.737, 8.895, 25.097], [5.923, 5.39, 18.859], [7.799, 2.004, 21.428], [4.151, 7.146, 23.993], [5.482, 8.042, 17.001], [3.236, 8.839, 21.185], [8.814, 1.665, 12.404], [4.072, 0.459, 17.843], [5.264, 5.395, 23.708], [2.735, 1.897, 23.511], [0.344, 0.142, 25.523], [2.735, 5.399, 23.511], [9.824, 0.273, 18.14], [8.034, 3.646, 25.472], [-0.137, 3.682, 20.124], [1.489, 5.393, 25.098], [5.593, 3.647, 25.522], [0.014, 8.894, 23.71], [8.955, 2.139, 19.702], [6.738, 5.395, 25.098], [1.489, 1.893, 25.098], [0.896, 5.127, 21.07], [6.738, 1.894, 25.098], [0.343, 3.644, 25.526], [2.784, 3.645, 25.466], [6.587, 3.617, 20.957], [4.081, 7.064, 21.89], [7.985, 1.896, 23.514], [4.58, 9.655, 13.57], [6.732, 0.31, 21.166], [2.785, 7.146, 25.469], [9.401, 7.143, 23.998], [4.152, 3.646, 23.994], [4.39, 2.634, 14.273], [9.184, 3.58, 21.878], [9.154, 5.309, 19.678], [2.822, 5.524, 21.427], [0.013, 5.393, 23.711], [9.61, 8.86, 20.132], [1.141, 2.219, 20.62], [3.342, 4.983, 19.544], [0.013, 1.894, 23.713], [-0.029, 6.916, 20.305], [3.629, 3.674, 21.884], [6.521, 2.192, 18.463], [0.345, 7.143, 25.523], [1.49, 8.892, 25.097], [9.401, 3.643, 23.999], [4.064, 0.068, 21.932], [8.034, 7.146, 25.473], [8.035, 0.144, 25.471], [9.208, 0.287, 21.833], [7.916, 9.029, 21.258], [4.153, 0.147, 23.995], [2.934, 1.709, 21.39], [5.264, 8.896, 23.707], [4.3, 10.033, 15.44], [7.985, 5.397, 23.513], [9.18, 7.135, 21.89], [7.864, 7.06, 17.804], [7.707, 5.423, 21.347], [1.812, 7.445, 20.838], [7.404, 10.247, 11.148], [5.96, 8.26, 14.09], [7.163, 9.326, 19.16], [7.486, 0.298, 16.454], [6.843, 7.306, 20.82], [3.309, 5.937, 14.543], [0.05, 0.36, 20.132], [5.058, 6.062, 13.257], [9.117, 8.816, 18.0], [2.615, 5.729, 17.067], [1.974, 8.961, 16.723], [9.037, 8.468, 15.889], [0.947, 4.866, 12.145], [4.366, 1.928, 20.077], [8.449, 8.683, 12.469], [-0.07, 2.72, 14.933], [0.748, 6.47, 15.336], [1.958, -0.183, 20.637], [9.605, 5.674, 17.03], [0.596, 9.068, 15.035], [3.09, 1.754, 15.975], [5.552, 0.302, 19.347], [1.616, 3.985, 15.304], [0.085, 7.222, 18.336], [0.897, 1.007, 15.401], [6.66, 3.196, 13.003], [6.996, 8.909, 15.758]]}, "run_times": ["melt and quench of 2 cells with the learned potential PET-MAD, 64 runs (174 atoms): 2,218 to 4,965 s each on 4 vCPUs (AMD EPYC, Intel Xeon).", "r²SCAN relaxation, 128 runs (174 atoms): 149 to 1,180 s each on 16 vCPUs (AMD EPYC, Intel Xeon).", "HSE06 single point, 4 runs (174 atoms): 470 to 795 s each on 16 vCPUs (AMD EPYC, Intel Xeon)."]}